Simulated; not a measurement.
{"formula": "CrMoSe2S2", "space_group": "P-6m2", "property": "band gap", "method": {"name": "HSE06, without phonons or spin–orbit coupling", "program": "dft", "known_error": "In our tests on 44 magnetic insulators of 3d metals, HSE06 missed the measured gap, mostly an edge of absorption, by 0.7 eV on average, and was usually too wide."}, "notes": ["Whether the gap is direct is judged in the zone of the magnetic cell, which is 4 times as large as the crystal's primitive cell and folds its bands.", "HSE06 can open a false gap in a magnetic chalcogenide, pnictide or intermetallic compound of V, Cr, Fe, Co or Ni that is really a metal, or make a real gap far too wide: in one of our tests three times the measured one.", "The remaining notes are on the crystal's structure and ground state.", "r²SCAN+rVV10 can choose the wrong magnetic order, or give one to a crystal that really has none."], "caution": "The crystal's structure or ground state is in some doubt; see the notes after the results.", "structure": {"cell": {"a": 3.221, "c": 12.692}, "sites": [["Cr", "1a", 0, 0, 0], ["Mo", "1d", "1/3", "2/3", 0.5], ["Se", "2h", "1/3", "2/3", 0.1254], ["S", "2g", 0, 0, 0.3786]], "relaxed_in": "r²SCAN+rVV10", "starting_structure": "a calculated one, made by putting other elements into a structure from the Materials Project or the Crystallography Open Database and relaxing it with the learned potential PET-OMat"}, "values": {"band_gap_eV": 0.23, "gap_type": "indirect", "least_direct_gap_eV": 0.79}, "ground_state": {"method": "r²SCAN+rVV10", "program": "dft", "energy_above_hull_meV_per_atom": 89, "band_gap_eV": 0.29, "magnetic_order": "antiferromagnetic"}, "notes_on_the_results": {"notes": ["The remaining notes are on the crystal's structure and ground state.", "The crystal's relaxation moved far from the starting structure.", "The crystal's relaxation began in space group Amm2 with 6 atoms in the primitive cell, and ended within 0.03 Å of the higher symmetry of space group P-6m2.", "Calculated moments can open a gap as narrow as this crystal's in one that is really a metal, as r²SCAN's do in TaSe₂, though a real gap may also be wider."]}, "run_times": {"this_property": ["HSE06 single point with band energies, 3 runs (24 atoms, 18 k-points, spin-polarised): from 2.8 min to 5.2 min (both of those: bands at 10 k-points) on 16 vCPUs, summing to 13 min.", "PBEsol+U single point, 4 runs (24 atoms, 8 k-points, spin-polarised): 16 to 26 s each on 4 vCPUs (AMD EPYC), summing to 79 s.", "PBEsol+U search for the lowest filling of the orbitals (24 atoms, 8 k-points, spin-polarised, light settings): 2.5 min on 4 vCPUs (AMD EPYC).", "HSE06 single point with band energies (24 atoms, 18 k-points, bands at 10 k-points, spin-polarised): 14 min on 16 vCPUs (AMD EPYC).", "Together these used 7.3 vCPU-hours."]}}